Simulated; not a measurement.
{"formula": "NbWTe4", "space_group": "Cm", "property": "optical response and colour of a metal", "method": {"name": "r²SCAN+rVV10", "program": "dft", "known_error": "In our tests on 21 metals, its reflectance near 633 nm missed the measured one by 4 percentage points in the median, but by 19 to 28 in copper, TiN and AuAl₂, and in an earlier test by 38 in VN."}, "notes": ["The spectrum is that of independent particles, without local fields or spin–orbit coupling. The free electrons' damping isn't calculated, but taken as 0.1 eV. The transitions between bands are smeared by 0.1 eV, and their lifetimes, which would smooth peaks and dips, are left out.", "A reflectance is a flat surface's at normal incidence, and the colour is that of its mirror reflection in daylight. They and ε are means over polarisations. The film is free-standing and has that mean ε, and the sunlight is AM1.5G. The sphere is far smaller than the wavelength, and a value for a range is a mean over photon energy. The dip is the lowest clear local minimum from 390 to 750 nm, and its place is only rough.", "Local fields would change ε most for light polarised perpendicular to its layers.", "The lowest plasmon is taken as the first energy at which ε₁ rises through zero with an ε₂ under 2, or under 5 if that zero is sharp. The strongest peak of energy loss can lie far higher. Over 8 eV ε₁ often grazes zero, so the plasmon can be many eV wide, and another zero could have counted. Its energy hasn't been tested against measurement."], "values": {"unscreened_plasma_energy_of_free_electrons_eV": 2.46, "least_unscreened_plasma_energy_over_polarisations_eV": 1.42, "polarisation_of_plasmon_and_onset": "in the direction in which the crystal conducts best", "lowest_plasmon_eV": 19.04, "interband_onset_eV": null, "reflectance_percent": {"450 nm": 41, "550 nm": 37, "633 nm": 37, "650 nm": 37}, "permittivity_at_633_nm": {"ε1": 8.9, "ε2": 9.5}, "dip_in_reflectance": {"wavelength_nm": 700, "reflectance_percent": 36}, "interband_ε2": {"0.5 eV": 18, "0.75 eV": 17, "1 eV": 18, "1.25 eV": 13, "1.5 eV": 11, "2 eV": 9.3, "3 eV": 12, "5 eV": 12}, "colour_CIELAB": {"L*": 67, "a*": 1, "b*": -4, "C*": 4}, "sunlight_absorbed_by_an_opaque_piece_percent": 59, "daylight_through_a_10_nm_film_percent": 39, "width_of_hyperbolic_range_eV": 0.0, "absorption_of_a_small_sphere_in_water_um2_per_um3": {"400 to 700 nm": 9.5, "700 to 1350 nm": 6.0}, "mean_interband_ε2_from_800_to_2500_nm": 15}, "structure": {"cell": {"a": 14.502, "b": 3.546, "c": 6.52, "beta": 110.8}, "sites": [["Nb", "2a", 0, 0, 0], ["W", "2a", 0.4858, 0, 0.6293], ["Te", "2a", 0.0956, 0, 0.4746], ["Te", "2a", 0.389, 0, 0.167], ["Te", "2a", 0.6467, 0, 1.0096], ["Te", "2a", 0.8408, 0, 0.6114]], "relaxed_in": "r²SCAN+rVV10", "starting_structure": "a calculated one from the Alexandria database"}, "ground_state": {"method": "r²SCAN+rVV10", "program": "dft", "energy_above_hull_meV_per_atom": 18, "magnetic_order": "none"}, "notes_on_the_results": {"notes": ["The free electrons' plasma energy is 2.46 eV (3.4 along b, 2.2 along c and 1.4 perpendicular to the bc plane). The plasmon is given for light polarised in the direction in which the crystal conducts best. That polarisation's ε₁ first rises through zero at 0.65 eV, but with an ε₂ of 22 that is too damped to count as a plasmon. The lowest zero that is sharp, or has little loss, is the plasmon at 19.04 eV.", "Up to 8 eV, the mean ε₂ of the transitions between bands has a local peak of 14 at 3.4 eV. For light polarised in the direction in which the crystal conducts best, the ε₂ of the transitions between bands is already over 1 at 0.3 eV, the lowest energy that is looked at, so no onset is given. A clear window, in which it stays under 1 just above the plasmon, is looked for only where the plasmon lies under 5 eV.", "At 633 nm, depending on the polarisation, the reflectance runs from 34 to 41%, a contrast of 7 points.", "The absorption of a small sphere of it in water has no strong, clear peak between 0.5 and 5 eV, but rises to 42 μm² per μm³ by 5 eV. The sphere's plasmon needs ε₁ near −3.5 and a small ε₂.", "From 4.51 eV to 5.57 eV, ε₁ is negative for one polarisation and positive for another, and that is the widest of several such stretches. But to count as hyperbolic it has to be larger in size than ε₂ in both, and no such range is 0.05 eV wide. Within that stretch it comes nearest at 4.91 eV, where ε is −2.6 + 13i at 8° from c and 2.8 + 13i nearly perpendicular to the bc plane."]}, "run_times": {"this_property": ["r²SCAN+rVV10 single point with independent-particle optics (6 atoms, 432 k-points, 100 bands, k·p interpolation between the k-points): 44 s on 16 vCPUs (AMD EPYC)."]}}